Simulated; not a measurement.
{"film": "amorphous Ga₂O₃", "defect": "an oxygen vacancy", "method": "Plane-wave PAW DFT in VASP 6.6.1, with the potentials In_d, Ga_d_GW, Zn, O and H, at 450 eV, in a periodic amorphous cell of about 72 metal atoms, made self-consistent at the one k-point (¼, ¼, ¼). Each run begins with a rough one in PBEsol, which in a charged cell gives a BRMIX warning, as it starts from neutral atoms. Every run is a single point at a structure that r²SCAN relaxed in our DFT code, in a cell that a learned potential had quenched. A defect's structure is a minimum from a search about one site. It needn't be the lowest there, nor its charge the stable one. The cell has one defect for about 100 O, and a uniform background cancels any charge. Its O are matched to the perfect film's by the least movement, which also names any vacant site, and a distance from the defect is from the nearest of that site and its H. r²SCAN and LAK are meta-GGAs, and HSE06 is a screened hybrid. A quadrupole coupling, as NMR sees it, is C_Q = eQV_zz/h, where V_zz is the largest principal value in size of the electric field gradient at the nucleus, with the atoms at rest and no spin. η is that tensor's asymmetry, from 0 to 1, and near 1 the sign of C_Q means little. Q is 2.85783 for ²H, −25.58 for ¹⁷O, 772 for ¹¹⁵In, 107 for ⁷¹Ga and 122 for ⁶⁷Zn, in mb (Pyykkö, Mol. Phys. 116, 1328, 2018), the last good to 8%. The cores are frozen, so their polarisation is left out. The atoms described are any H, any hydroxyl's O, the nearest metal to any H on metal and, where electrons are trapped, the nearby metal or pair of metals whose spheres gain most s electrons in r²SCAN. Beside an H, those must also match the metals that hold the electrons in our DFT code. If that leaves no O or no metal, the most changed one is added, which is that within 4 Å whose 1s level the defect moves most, up or down. In, Ga and Zn count as bonded to O within 2.65, 2.35 and 2.5 Å, and to H within 2.45, 2.2 and 2.25, and H to O within 1.3.", "film's_making": "The film is modelled by 8 cubic, periodic and stoichiometric cells of 180 atoms, with no surface and no hydrogen of their own. A learned potential cooled each from a melt, at 10 K/ps from 1,900 to 700 K, at no pressure. r²SCAN relaxed the cells to zero pressure, though a cube keeps a shear stress of about 1 GPa, and aged them: it put a vacancy (neutral, and +2) or a proton at each O, or a hydride beside each metal atom, relaxed, undid that and relaxed again, and kept any form that was over 0.04 eV lower with no O–O or metal–metal bond. A wider search can still find lower ones. A sputtered or ALD film isn't made so, and its structure may differ.", "known_errors": "Against PySCF's r²SCAN with all electrons in 11 small molecules, the gradients at In, Ga and Zn were on average 10 to 12% too small with the usual potentials, and 2 to 4% with semicore ones, which free the next s and p shells. With either they were about 4% too small at O, and 3% too large at H. In four cells of amorphous InGaZnO₄, semicore potentials raised In's by 10%, Ga's by 9% and Zn's by 4%. No value here is corrected for that. In five defects' cells with the usual potentials, a cutoff of 600 eV or four k-points moved an element's in r²SCAN by under 1% on average. No larger cell was tried, and no second code has repeated a film.", "lab_check": "Against seven measured couplings of Zn, Ga and O in crystalline oxides and hydroxides, r²SCAN's median miss was 20%, which misses our bar of 15%, LAK's 20% and HSE06's 18%. r²SCAN's were 20 to 26% too small at three Ga, 43% at the one Zn, and up to 17% too large at three O. With semicore potentials, which we tried afterwards, its median miss was 18%. We found none at In or H, or in a film.", "series": "Quadrupole couplings: oxygen vacancies in amorphous Ga₂O₃", "cell": {"name": "cell 4, site 93", "atoms_with_no_defect": "Ga72 O108", "side_Å": 12.82, "film's_density_g/cm³": 5.26}, "charge": "+2", "metals_about_the_vacant_site_in_the_perfect_film": "Ga3", "atoms_within_4_Å_of_the_defect_or_described_below,_by_their_numbers_in_this_cell,_xyz_in_Å": "the vacant site: 0.00 0.00 0.00; O 113: -0.90 1.31 0.66; Ga 1: 1.07 -1.05 -1.47; Ga 38: -1.55 0.97 -1.11; Ga 31: -0.88 0.18 2.12; O 99: -0.44 0.03 -2.33; O 172: 1.98 0.60 -1.30; O 105: -0.06 -2.35 -0.71; Ga 16: -1.70 -2.08 0.15; O 134: -2.49 -0.81 -0.85; O 135: -1.55 -1.49 1.86; O 125: 0.80 0.11 2.85; O 96: 2.53 -1.58 -0.26; Ga 7: 1.27 2.23 -1.68; O 176: -0.55 2.63 -1.53; Ga 33: 3.37 0.05 -0.03; Ga 41: -0.67 3.07 1.30; O 90: 2.90 1.32 1.29; O 131: -3.20 1.75 -1.27; O 141: 1.78 -1.50 -3.12; Ga 58: 2.76 0.12 2.85", "nuclei": [{"nucleus": "¹⁷O of atom 99", "is": "the most changed O within 4 Å", "neighbours_(and_how_many_O_each_metal_has)": "Ga at 1.85 Å (4 O), Ga at 1.89 Å (5 O), Ga at 2.04 Å (5 O)", "from_the_defect_Å": 2.37, "in_the_perfect_film": "Ga at 1.80 Å (4 O), Ga at 1.89 Å (6 O), Ga at 2.14 Å (6 O)", "moved_from_there_Å": 0.2, "in_the_perfect_film_in_r²SCAN": {"C_Q_MHz": 4.98, "η": 0.62}, "C_Q_MHz": {"r²SCAN": 6.65, "LAK": 6.31, "HSE06": 6.79}, "η": {"r²SCAN": 0.4, "LAK": 0.4, "HSE06": 0.4}}, {"nucleus": "⁷¹Ga of atom 1", "is": "the most changed metal within 4 Å", "neighbours": "O at 1.86, 1.89, 1.89, 1.97 and 2.04 Å; nearest metal Ga at 2.93 Å", "from_the_defect_Å": 2.09, "in_the_perfect_film": "O at 1.90, 1.90, 1.91, 1.99, 2.07 and 2.14 Å; nearest metal Ga at 2.93 Å", "moved_from_there_Å": 0.19, "in_the_perfect_film_in_r²SCAN": {"C_Q_MHz": -15.2, "η": 0.74}, "C_Q_MHz": {"r²SCAN": -14.1, "LAK": -14.2, "HSE06": -14.7}, "η": {"r²SCAN": 0.75, "LAK": 0.74, "HSE06": 0.74}}], "other_atoms_within_4_Å": {"columns": "the atom (and its neighbours), its distance from the defect in Å, C_Q in MHz in the perfect film in r²SCAN, the same here in r²SCAN, LAK and HSE06, and η here in r²SCAN", "rows": ["O 113 (Ga3, was Ga4) 1.72 4.37 5.45 5.07 5.70 0.24", "Ga 38 (5 O, was 6 O) 2.14 -17.0 -16.8 -16.9 -17.4 0.74", "Ga 31 (4 O, was 5 O) 2.30 7.0 15.7 15.7 16.0 0.48", "O 172 (Ga3, was Ga4) 2.44 2.83 3.95 3.63 4.16 0.64", "O 105 (Ga3) 2.46 4.87 6.07 5.65 6.28 0.33", "Ga 16 (4 O) 2.69 13.9 14.6 14.6 15.2 0.36", "O 134 (Ga3) 2.75 5.41 6.10 5.69 6.28 0.24", "O 135 (Ga3) 2.84 3.89 4.62 4.24 4.79 0.29", "O 125 (Ga3) 2.96 5.68 6.08 5.77 6.23 0.68", "O 96 (Ga3) 2.99 4.88 4.37 3.94 4.66 0.41", "Ga 7 (4 O) 3.07 -18.8 -19.5 -19.5 -20.3 0.67", "O 176 (Ga3) 3.10 4.38 3.92 3.73 4.02 0.55", "Ga 33 (5 O, was 4 O) 3.37 25.8 21.5 21.7 22.3 0.28", "Ga 41 (4 O) 3.40 -25.5 -24.2 -24.1 -25.3 0.32", "O 90 (Ga3) 3.44 6.21 6.08 5.70 6.27 0.46", "O 131 (Ga3) 3.86 6.15 6.99 6.65 7.14 0.17", "O 141 (Ga3) 3.90 5.19 5.51 5.13 5.71 0.30", "Ga 58 (5 O) 3.97 24.5 27.7 27.7 28.3 0.15"]}, "run_times": ["r²SCAN ground state, with core levels and field gradients, in VASP, 2 runs (179 to 180 atoms): 483 to 622 s each on 16 vCPUs (AMD EPYC, Intel Xeon).", "LAK ground state, with core levels and field gradients, in VASP (179 atoms): 641 s on 16 vCPUs (Intel Xeon).", "HSE06 ground state, with core levels and field gradients, in VASP (179 atoms): 2,980 s on 16 vCPUs (AMD EPYC)."]}